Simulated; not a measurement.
{"material": "amorphous La₀.₈Ta₀.₂O₁.₇ on GaN", "family": "amorphous insulators on GaN and silicon carbide", "design": {"channel": "GaN", "host": "La", "guest": "Ta", "share": 0.2, "nitrogen": 0}, "what": "one periodic stack of amorphous La₀.₈Ta₀.₂O₁.₇ and GaN(0001), with two interfaces", "formula": "Ga120La29Ta7H18N120O70", "method": "Quenched from the melt with the learned potential PET-MAD, and partly relaxed in r²SCAN with the channel's inner planes held. The barriers use this stack's line-up, HSE06 edges for the channel, and dielectric-dependent PBE0 edges for the vibrating glass. The channel is two mirrored halves, whose backs are capped with hydrogen and face each other across a gap.", "check_against_measurements": {"summary": "Barriers for holes were compared with 18 photoemission values from three groups, mostly of simple oxides on GaN. A change of insulator within one group's values was 0.63 eV off, against 1.03 eV for predicting no change, but among the metal oxides alone it was hardly better than predicting no change. Barriers for electrons failed the same check (1.6 eV off, no better than no change), and oxynitrides, the interface's own dipole and the other properties are unchecked.", "properties": {"barrier for holes": {"bar": "missed, with an error in a change of 0.63 eV, where 0.5 was allowed and predicting no change gives 1.03", "least_change_taken_as_resolved": "0.65 eV"}}, "failed": {"barrier for electrons": "an error in a change of 1.63 eV, against a bar of 0.50 and 1.60 for predicting no change"}}, "known_limit": "Against 12 measured cases on GaN and SiC, ten of this method's conduction edges were within about 0.8 eV, as often high as low. MgO's was about 3 eV too low, and that of an oxide of Al and Ti 1.5 eV too high. So a change in the barrier for electrons between insulators was no better than predicting none.", "caveats": ["By our own rule, a cell is partly crystallised if its cations' strongest Bragg peak is over half a perfect crystal's. Glassy ones have 0.15 to 0.4 of it, and some lie between.", "The hybrid's gaps of these glasses can miss those of real films by about 2 eV either way. Silica's is 9.9 eV against a measured 8.9 (Afanas'ev and Stesmans, 2000), and MgO's barriers on GaN are 2.3 eV for holes and 0.1 for electrons, against a measured 1.2 and 2.8 (Supardan and colleagues, 2019)."], "against_photoemission": "This very pair wasn't compared. In the check's La₂O₃ on GaN, the barrier for holes is 0.97 eV below one group's measured value. This design may miss by another amount.", "quench_ps": 13.8, "partly_crystallised": false, "strongest_bragg_peak_of_the_cations": 0.374, "barriers_ev": {"electrons": 1.723, "holes": 0.607}, "r2scan_gap_at_one_k_point_ev": 2.354, "largest_force_left_ev_angstrom": 0.321, "structure_from_learned_potential": {"lattice_angstrom": [[9.567, 5.524, 0.0], [-9.567, 5.524, 0.0], [0.0, 0.0, 46.877]], "sites_fractional": [["Ga", 0.9877, 0.4926, 0.5964], ["Ga", 0.1681, 0.8356, 0.5982], ["Ga", 0.0048, 0.0011, 0.6006], ["Ga", 0.1639, 0.3424, 0.5991], ["Ga", 0.3446, 0.6708, 0.5971], ["Ga", 0.331, 0.1718, 0.5992], ["Ga", 0.5021, 0.5012, 0.5993], ["Ga", 0.6741, 0.8376, 0.5969], ["Ga", 0.4981, 0.9994, 0.5963], ["Ga", 0.6576, 0.326, 0.598], ["Ga", 0.8375, 0.6712, 0.5996], ["Ga", 0.8303, 0.1665, 0.5991], ["N", 0.1663, 0.6627, 0.5871], ["N", 0.3318, 0.0034, 0.5849], ["N", 0.1643, 0.1724, 0.5861], ["N", 0.3363, 0.5019, 0.5846], ["N", 0.5062, 0.8364, 0.5835], ["N", 0.4981, 0.3341, 0.5846], ["N", 0.6698, 0.669, 0.5855], ["N", 0.8398, 0.0046, 0.5857], ["N", 0.6653, 0.1646, 0.584], ["N", 0.8249, 0.4987, 0.585], ["N", 0.0025, 0.8355, 0.5847], ["N", 0.9945, 0.3317, 0.5841], ["Ga", 0.1668, 0.6662, 0.5434], ["Ga", 0.333, 0.001, 0.5431], ["Ga", 0.1661, 0.1672, 0.5439], ["Ga", 0.3338, 0.4996, 0.5431], ["Ga", 0.5011, 0.8338, 0.5422], ["Ga", 0.4996, 0.3333, 0.5431], ["Ga", 0.667, 0.6664, 0.5434], ["Ga", 0.8352, 0.0013, 0.5435], ["Ga", 0.6672, 0.1667, 0.5427], ["Ga", 0.8314, 0.5, 0.543], ["Ga", 0.9999, 0.8339, 0.5432], ["Ga", 0.9994, 0.3324, 0.5427], ["N", 0.0, 0.5, 0.5295], ["N", 0.1667, 0.8333, 0.5295], ["N", 0.0, 0.0, 0.5295], ["N", 0.1667, 0.3333, 0.5295], ["N", 0.3333, 0.6667, 0.5295], ["N", 0.3333, 0.1667, 0.5295], ["N", 0.5, 0.5, 0.5295], ["N", 0.6667, 0.8333, 0.5295], ["N", 0.5, 0.0, 0.5295], ["N", 0.6667, 0.3333, 0.5295], ["N", 0.8333, 0.6667, 0.5295], ["N", 0.8333, 0.1667, 0.5295], ["Ga", 0.0, 0.5, 0.4877], ["Ga", 0.1667, 0.8333, 0.4877], ["Ga", 0.0, 0.0, 0.4877], ["Ga", 0.1667, 0.3333, 0.4877], ["Ga", 0.3333, 0.6667, 0.4877], ["Ga", 0.3333, 0.1667, 0.4877], ["Ga", 0.5, 0.5, 0.4877], ["Ga", 0.6667, 0.8333, 0.4877], ["Ga", 0.5, 0.0, 0.4877], ["Ga", 0.6667, 0.3333, 0.4877], ["Ga", 0.8333, 0.6667, 0.4877], ["Ga", 0.8333, 0.1667, 0.4877], ["N", 0.1667, 0.6667, 0.4741], ["N", 0.3333, 1.0, 0.4741], ["N", 0.1667, 0.1667, 0.4741], ["N", 0.3333, 0.5, 0.4741], ["N", 0.5, 0.8333, 0.4741], ["N", 0.5, 0.3333, 0.4741], ["N", 0.6667, 0.6667, 0.4741], ["N", 0.8333, 1.0, 0.4741], ["N", 0.6667, 0.1667, 0.4741], ["N", 0.8333, 0.5, 0.4741], ["N", 0.0, 0.8333, 0.4741], ["N", 1.0, 0.3333, 0.4741], ["Ga", 0.1667, 0.6667, 0.4323], ["Ga", 0.3333, 1.0, 0.4323], ["Ga", 0.1667, 0.1667, 0.4323], ["Ga", 0.3333, 0.5, 0.4323], ["Ga", 0.5, 0.8333, 0.4323], ["Ga", 0.5, 0.3333, 0.4323], ["Ga", 0.6667, 0.6667, 0.4323], ["Ga", 0.8333, 1.0, 0.4323], ["Ga", 0.6667, 0.1667, 0.4323], ["Ga", 0.8333, 0.5, 0.4323], ["Ga", 0.0, 0.8333, 0.4323], ["Ga", 1.0, 0.3333, 0.4323], ["N", 0.0, 0.5, 0.4187], ["N", 0.1667, 0.8333, 0.4187], ["N", 0.0, 0.0, 0.4187], ["N", 0.1667, 0.3333, 0.4187], ["N", 0.3333, 0.6667, 0.4187], ["N", 0.3333, 0.1667, 0.4187], ["N", 0.5, 0.5, 0.4187], ["N", 0.6667, 0.8333, 0.4187], ["N", 0.5, 0.0, 0.4187], ["N", 0.6667, 0.3333, 0.4187], ["N", 0.8333, 0.6667, 0.4187], ["N", 0.8333, 0.1667, 0.4187], ["Ga", 0.0, 0.5, 0.3769], ["Ga", 0.1667, 0.8333, 0.3769], ["Ga", 0.0, 0.0, 0.3769], ["Ga", 0.1667, 0.3333, 0.3769], ["Ga", 0.3333, 0.6667, 0.3769], ["Ga", 0.3333, 0.1667, 0.3769], ["Ga", 0.5, 0.5, 0.3769], ["Ga", 0.6667, 0.8333, 0.3769], ["Ga", 0.5, 0.0, 0.3769], ["Ga", 0.6667, 0.3333, 0.3769], ["Ga", 0.8333, 0.6667, 0.3769], ["Ga", 0.8333, 0.1667, 0.3769], ["N", 0.1667, 0.6667, 0.3633], ["N", 0.3333, 1.0, 0.3633], ["N", 0.1667, 0.1667, 0.3633], ["N", 0.3333, 0.5, 0.3633], ["N", 0.5, 0.8333, 0.3633], ["N", 0.5, 0.3333, 0.3633], ["N", 0.6667, 0.6667, 0.3633], ["N", 0.8333, 1.0, 0.3633], ["N", 0.6667, 0.1667, 0.3633], ["N", 0.8333, 0.5, 0.3633], ["N", 0.0, 0.8333, 0.3633], ["N", 1.0, 0.3333, 0.3633], ["H", 0.3333, 1.0, 0.3415], ["H", 0.1667, 0.1667, 0.3415], ["H", 0.3333, 0.5, 0.3415], ["H", 0.5, 0.8333, 0.3415], ["H", 0.6667, 0.6667, 0.3415], ["H", 0.6667, 0.1667, 0.3415], ["H", 0.8333, 0.5, 0.3415], ["H", 0.0, 0.8333, 0.3415], ["H", 1.0, 0.3333, 0.3415], ["Ga", 0.9954, 0.5054, 0.998], ["Ga", 0.1694, 0.8301, 0.0081], ["Ga", 0.0079, 0.994, 0.9987], ["Ga", 0.1642, 0.3303, 0.9972], ["Ga", 0.3361, 0.6615, 0.9998], ["Ga", 0.3335, 0.1629, 0.9988], ["Ga", 0.5008, 0.5005, 0.9992], ["Ga", 0.6749, 0.8378, 0.998], ["Ga", 0.5005, 0.9939, 0.998], ["Ga", 0.6632, 0.3335, 0.0006], ["Ga", 0.8331, 0.6647, 0.0109], ["Ga", 0.8327, 0.1725, 0.9979], ["N", 0.1684, 0.6629, 0.0139], ["N", 0.336, 0.9975, 0.0137], ["N", 0.1675, 0.1649, 0.0127], ["N", 0.3322, 0.4942, 0.0133], ["N", 0.5038, 0.8306, 0.0128], ["N", 0.4968, 0.3321, 0.0136], ["N", 0.6673, 0.6687, 0.0141], ["N", 0.8418, 0.0052, 0.0119], ["N", 0.6629, 0.1645, 0.0129], ["N", 0.8309, 0.4966, 0.0155], ["N", 0.0026, 0.83, 0.0161], ["N", 0.0004, 0.3391, 0.0118], ["Ga", 0.1669, 0.6637, 0.0562], ["Ga", 0.3366, 0.0026, 0.0561], ["Ga", 0.1672, 0.1675, 0.0545], ["Ga", 0.3325, 0.4981, 0.0549], ["Ga", 0.5006, 0.8333, 0.0547], ["Ga", 0.4994, 0.3334, 0.0551], ["Ga", 0.6631, 0.6669, 0.0565], ["Ga", 0.8346, 0.0014, 0.0542], ["Ga", 0.6666, 0.1659, 0.0548], ["Ga", 0.8333, 0.4964, 0.0571], ["Ga", 0.0013, 0.8359, 0.0581], ["Ga", 0.0004, 0.3335, 0.0542], ["N", 0.0, 0.5, 0.0691], ["N", 0.1667, 0.8333, 0.0691], ["N", 0.0, 0.0, 0.0691], ["N", 0.1667, 0.3333, 0.0691], ["N", 0.3333, 0.6667, 0.0691], ["N", 0.3333, 0.1667, 0.0691], ["N", 0.5, 0.5, 0.0691], ["N", 0.6667, 0.8333, 0.0691], ["N", 0.5, 0.0, 0.0691], ["N", 0.6667, 0.3333, 0.0691], ["N", 0.8333, 0.6667, 0.0691], ["N", 0.8333, 0.1667, 0.0691], ["Ga", 0.0, 0.5, 0.1108], ["Ga", 0.1667, 0.8333, 0.1108], ["Ga", 0.0, 0.0, 0.1108], ["Ga", 0.1667, 0.3333, 0.1108], ["Ga", 0.3333, 0.6667, 0.1108], ["Ga", 0.3333, 0.1667, 0.1108], ["Ga", 0.5, 0.5, 0.1108], ["Ga", 0.6667, 0.8333, 0.1108], ["Ga", 0.5, 0.0, 0.1108], ["Ga", 0.6667, 0.3333, 0.1108], ["Ga", 0.8333, 0.6667, 0.1108], ["Ga", 0.8333, 0.1667, 0.1108], ["N", 0.1667, 0.6667, 0.1245], ["N", 0.3333, 1.0, 0.1245], ["N", 0.1667, 0.1667, 0.1245], ["N", 0.3333, 0.5, 0.1245], ["N", 0.5, 0.8333, 0.1245], ["N", 0.5, 0.3333, 0.1245], ["N", 0.6667, 0.6667, 0.1245], ["N", 0.8333, 1.0, 0.1245], ["N", 0.6667, 0.1667, 0.1245], ["N", 0.8333, 0.5, 0.1245], ["N", 0.0, 0.8333, 0.1245], ["N", 1.0, 0.3333, 0.1245], ["Ga", 0.1667, 0.6667, 0.1662], ["Ga", 0.3333, 1.0, 0.1662], ["Ga", 0.1667, 0.1667, 0.1662], ["Ga", 0.3333, 0.5, 0.1662], ["Ga", 0.5, 0.8333, 0.1662], ["Ga", 0.5, 0.3333, 0.1662], ["Ga", 0.6667, 0.6667, 0.1662], ["Ga", 0.8333, 1.0, 0.1662], ["Ga", 0.6667, 0.1667, 0.1662], ["Ga", 0.8333, 0.5, 0.1662], ["Ga", 0.0, 0.8333, 0.1662], ["Ga", 1.0, 0.3333, 0.1662], ["N", 0.0, 0.5, 0.1799], ["N", 0.1667, 0.8333, 0.1799], ["N", 0.0, 0.0, 0.1799], ["N", 0.1667, 0.3333, 0.1799], ["N", 0.3333, 0.6667, 0.1799], ["N", 0.3333, 0.1667, 0.1799], ["N", 0.5, 0.5, 0.1799], ["N", 0.6667, 0.8333, 0.1799], ["N", 0.5, 0.0, 0.1799], ["N", 0.6667, 0.3333, 0.1799], ["N", 0.8333, 0.6667, 0.1799], ["N", 0.8333, 0.1667, 0.1799], ["Ga", 0.0, 0.5, 0.2216], ["Ga", 0.1667, 0.8333, 0.2216], ["Ga", 0.0, 0.0, 0.2216], ["Ga", 0.1667, 0.3333, 0.2216], ["Ga", 0.3333, 0.6667, 0.2216], ["Ga", 0.3333, 0.1667, 0.2216], ["Ga", 0.5, 0.5, 0.2216], ["Ga", 0.6667, 0.8333, 0.2216], ["Ga", 0.5, 0.0, 0.2216], ["Ga", 0.6667, 0.3333, 0.2216], ["Ga", 0.8333, 0.6667, 0.2216], ["Ga", 0.8333, 0.1667, 0.2216], ["N", 0.1667, 0.6667, 0.2353], ["N", 0.3333, 1.0, 0.2353], ["N", 0.1667, 0.1667, 0.2353], ["N", 0.3333, 0.5, 0.2353], ["N", 0.5, 0.8333, 0.2353], ["N", 0.5, 0.3333, 0.2353], ["N", 0.6667, 0.6667, 0.2353], ["N", 0.8333, 1.0, 0.2353], ["N", 0.6667, 0.1667, 0.2353], ["N", 0.8333, 0.5, 0.2353], ["N", 0.0, 0.8333, 0.2353], ["N", 1.0, 0.3333, 0.2353], ["H", 0.3333, 1.0, 0.257], ["H", 0.1667, 0.1667, 0.257], ["H", 0.3333, 0.5, 0.257], ["H", 0.5, 0.8333, 0.257], ["H", 0.6667, 0.6667, 0.257], ["H", 0.6667, 0.1667, 0.257], ["H", 0.8333, 0.5, 0.257], ["H", 0.0, 0.8333, 0.257], ["H", 1.0, 0.3333, 0.257], ["O", 0.0249, 0.9493, 0.9615], ["O", 0.3411, 0.1426, 0.9604], ["La", 0.926, 0.9136, 0.8724], ["O", 0.8233, 0.1777, 0.6387], ["O", 0.0199, 0.8476, 0.7431], ["O", 0.1966, 0.5404, 0.6996], ["Ta", 0.7335, 0.298, 0.7853], ["O", 0.7695, 0.9758, 0.899], ["La", 0.9169, 0.0579, 0.938], ["O", 0.4605, 0.4723, 0.7021], ["O", 0.595, 0.0121, 0.684], ["O", 0.6964, 0.2098, 0.8832], ["O", 0.2621, 0.7621, 0.9144], ["Ta", 0.5432, 0.8579, 0.6574], ["O", 0.9863, 0.5566, 0.961], ["O", 0.7917, 0.3934, 0.7472], ["O", 0.4793, 0.9681, 0.6352], ["Ta", 0.0275, 0.833, 0.6644], ["O", 0.5086, 0.5023, 0.6381], ["O", 0.6626, 0.2018, 0.8219], ["O", 0.4965, 0.9775, 0.9585], ["O", 0.6373, 0.4104, 0.7897], ["O", 0.5862, 0.4284, 0.9059], ["La", 0.5343, 0.2602, 0.8642], ["La", 0.3652, 0.2979, 0.7964], ["O", 0.1379, 0.8764, 0.8713], ["O", 0.4182, 0.4517, 0.8354], ["O", 0.4152, 0.1353, 0.9045], ["O", 0.1232, 0.4359, 0.8248], ["O", 0.8856, 0.8444, 0.6895], ["La", 0.3651, 0.3298, 0.9329], ["O", 0.528, 0.5208, 0.9602], ["O", 0.3301, 0.1871, 0.6381], ["La", 0.503, 0.7982, 0.932], ["O", 0.2747, 0.1572, 0.8441], ["O", 0.1556, 0.3212, 0.9577], ["O", 0.9224, 0.1278, 0.8449], ["Ta", 0.7964, 0.3267, 0.6595], ["O", 0.3865, 0.6998, 0.6371], ["La", 0.6609, 0.9983, 0.8592], ["Ta", 0.8448, 0.8161, 0.7364], ["O", 0.6741, 0.3658, 0.9621], ["O", 0.02, 0.6756, 0.6844], ["O", 0.4422, 0.4933, 0.766], ["La", 0.3895, 0.6118, 0.7291], ["La", 0.5722, 0.5955, 0.8744], ["Ta", 0.208, 0.97, 0.8332], ["La", 0.8467, 0.6405, 0.8138], ["O", 0.1647, 0.8265, 0.6378], ["Ta", 0.14, 0.5776, 0.8003], ["O", 0.1445, 0.1788, 0.7769], ["O", 0.9375, 0.4675, 0.6368], ["O", 0.6927, 0.8631, 0.6381], ["La", 0.4094, 0.0862, 0.6684], ["O", 0.8733, 0.2787, 0.6919], ["O", 0.4898, 0.7707, 0.8783], ["O", 0.7343, 0.4188, 0.6858], ["O", 0.789, 0.724, 0.9017], ["La", 0.2141, 0.9623, 0.9231], ["O", 0.0783, 0.4711, 0.8833], ["O", 0.6328, 0.2743, 0.637], ["O", 0.3289, 0.6439, 0.9611], ["O", 0.5321, 0.7446, 0.6881], ["O", 0.147, 0.5677, 0.7606], ["La", 0.1842, 0.3208, 0.8621], ["O", 0.5173, 0.8458, 0.7531], ["La", 0.4602, 0.9553, 0.7937], ["O", 0.3805, 0.9548, 0.8432], ["O", 0.7238, 0.6338, 0.7243], ["La", 0.749, 0.5879, 0.9396], ["La", 0.6256, 0.1874, 0.9336], ["O", 0.1199, 0.1937, 0.6965], ["La", 0.9831, 0.5102, 0.7211], ["O", 0.3349, 0.6949, 0.8069], ["La", 0.1636, 0.6056, 0.6565], ["La", 0.6764, 0.0594, 0.7324], ["La", 0.183, 0.0897, 0.7304], ["La", 0.6728, 0.6171, 0.6723], ["O", 0.8204, 0.1835, 0.9588], ["O", 0.0165, 0.9132, 0.8238], ["O", 0.179, 0.9647, 0.6869], ["La", 0.13, 0.511, 0.9332], ["O", 0.1063, 0.7123, 0.8197], ["O", 0.9131, 0.4583, 0.8019], ["O", 0.82, 0.1848, 0.7748], ["O", 0.8622, 0.6945, 0.6387], ["O", 0.0144, 0.9876, 0.6402], ["La", 0.2606, 0.7264, 0.8678], ["La", 0.3021, 0.3515, 0.6662], ["O", 0.1597, 0.3916, 0.6367], ["O", 0.0986, 0.0931, 0.9031], ["La", 0.8874, 0.3676, 0.8528], ["O", 0.7197, 0.7292, 0.8377], ["O", 0.8504, 0.9912, 0.7306], ["La", 0.9155, 0.0807, 0.6741], ["O", 0.4099, 0.1865, 0.7135], ["O", 0.5684, 0.1563, 0.7637], ["O", 0.289, 0.0265, 0.7959], ["O", 0.7589, 0.4804, 0.8512], ["La", 0.9182, 0.0584, 0.7965], ["O", 0.783, 0.7922, 0.7754], ["La", 0.5535, 0.6903, 0.8], ["O", 0.3285, 0.4542, 0.8965], ["O", 0.6411, 0.9219, 0.8124], ["O", 0.6983, 0.8424, 0.9593], ["La", 0.5807, 0.3932, 0.7337]]}, "structure_after_r2scan": {"lattice_angstrom": [[9.567, 5.524, 0.0], [-9.567, 5.524, 0.0], [0.0, 0.0, 46.877]], "sites_fractional": [["Ga", 0.9843, 0.4877, 0.5973], ["Ga", 0.1674, 0.8329, 0.598], ["Ga", 0.0052, 0.9991, 0.6005], ["Ga", 0.1653, 0.3413, 0.5992], ["Ga", 0.3448, 0.6702, 0.5985], ["Ga", 0.3309, 0.1726, 0.5998], ["Ga", 0.5032, 0.5, 0.6], ["Ga", 0.6728, 0.8363, 0.5983], ["Ga", 0.4969, 0.0008, 0.5967], ["Ga", 0.6584, 0.3251, 0.5977], ["Ga", 0.838, 0.6707, 0.599], ["Ga", 0.832, 0.1638, 0.5974], ["N", 0.1649, 0.659, 0.5872], ["N", 0.3307, 0.0033, 0.5849], ["N", 0.164, 0.1713, 0.5859], ["N", 0.3382, 0.5026, 0.585], ["N", 0.5058, 0.8369, 0.5843], ["N", 0.4983, 0.3334, 0.5845], ["N", 0.6695, 0.669, 0.5857], ["N", 0.839, 1.0, 0.5854], ["N", 0.6657, 0.163, 0.5835], ["N", 0.8251, 0.4976, 0.5847], ["N", 0.0034, 0.8348, 0.5842], ["N", 0.9961, 0.331, 0.5838], ["Ga", 0.1666, 0.6654, 0.5439], ["Ga", 0.3328, 0.0012, 0.5433], ["Ga", 0.166, 0.1672, 0.5441], ["Ga", 0.3343, 0.5, 0.5436], ["Ga", 0.5012, 0.8338, 0.5429], ["Ga", 0.4994, 0.3334, 0.5433], ["Ga", 0.6668, 0.6666, 0.5438], ["Ga", 0.8347, 0.9999, 0.5436], ["Ga", 0.6668, 0.1664, 0.5426], ["Ga", 0.8317, 0.4999, 0.5431], ["Ga", 0.0002, 0.834, 0.5432], ["Ga", 1.0, 0.3329, 0.5428], ["N", 0.0, 0.5, 0.5295], ["N", 0.1667, 0.8333, 0.5295], ["N", 0.0, 0.0, 0.5295], ["N", 0.1667, 0.3333, 0.5295], ["N", 0.3333, 0.6667, 0.5295], ["N", 0.3333, 0.1667, 0.5295], ["N", 0.5, 0.5, 0.5295], ["N", 0.6667, 0.8333, 0.5295], ["N", 0.5, 0.0, 0.5295], ["N", 0.6667, 0.3333, 0.5295], ["N", 0.8333, 0.6667, 0.5295], ["N", 0.8333, 0.1667, 0.5295], ["Ga", 0.0, 0.5, 0.4877], ["Ga", 0.1667, 0.8333, 0.4877], ["Ga", 0.0, 0.0, 0.4877], ["Ga", 0.1667, 0.3333, 0.4877], ["Ga", 0.3333, 0.6667, 0.4877], ["Ga", 0.3333, 0.1667, 0.4877], ["Ga", 0.5, 0.5, 0.4877], ["Ga", 0.6667, 0.8333, 0.4877], ["Ga", 0.5, 0.0, 0.4877], ["Ga", 0.6667, 0.3333, 0.4877], ["Ga", 0.8333, 0.6667, 0.4877], ["Ga", 0.8333, 0.1667, 0.4877], ["N", 0.1667, 0.6667, 0.4741], ["N", 0.3333, 1.0, 0.4741], ["N", 0.1667, 0.1667, 0.4741], ["N", 0.3333, 0.5, 0.4741], ["N", 0.5, 0.8333, 0.4741], ["N", 0.5, 0.3333, 0.4741], ["N", 0.6667, 0.6667, 0.4741], ["N", 0.8333, 1.0, 0.4741], ["N", 0.6667, 0.1667, 0.4741], ["N", 0.8333, 0.5, 0.4741], ["N", 0.0, 0.8333, 0.4741], ["N", 1.0, 0.3333, 0.4741], ["Ga", 0.1667, 0.6667, 0.4323], ["Ga", 0.3333, 1.0, 0.4323], ["Ga", 0.1667, 0.1667, 0.4323], ["Ga", 0.3333, 0.5, 0.4323], ["Ga", 0.5, 0.8333, 0.4323], ["Ga", 0.5, 0.3333, 0.4323], ["Ga", 0.6667, 0.6667, 0.4323], ["Ga", 0.8333, 1.0, 0.4323], ["Ga", 0.6667, 0.1667, 0.4323], ["Ga", 0.8333, 0.5, 0.4323], ["Ga", 0.0, 0.8333, 0.4323], ["Ga", 1.0, 0.3333, 0.4323], ["N", 0.0, 0.5, 0.4187], ["N", 0.1667, 0.8333, 0.4187], ["N", 0.0, 0.0, 0.4187], ["N", 0.1667, 0.3333, 0.4187], ["N", 0.3333, 0.6667, 0.4187], ["N", 0.3333, 0.1667, 0.4187], ["N", 0.5, 0.5, 0.4187], ["N", 0.6667, 0.8333, 0.4187], ["N", 0.5, 0.0, 0.4187], ["N", 0.6667, 0.3333, 0.4187], ["N", 0.8333, 0.6667, 0.4187], ["N", 0.8333, 0.1667, 0.4187], ["Ga", 0.0, 0.5, 0.3769], ["Ga", 0.1667, 0.8333, 0.3769], ["Ga", 0.0, 0.0, 0.3769], ["Ga", 0.1667, 0.3333, 0.3769], ["Ga", 0.3333, 0.6667, 0.3769], ["Ga", 0.3333, 0.1667, 0.3769], ["Ga", 0.5, 0.5, 0.3769], ["Ga", 0.6667, 0.8333, 0.3769], ["Ga", 0.5, 0.0, 0.3769], ["Ga", 0.6667, 0.3333, 0.3769], ["Ga", 0.8333, 0.6667, 0.3769], ["Ga", 0.8333, 0.1667, 0.3769], ["N", 0.1667, 0.6667, 0.3633], ["N", 0.3333, 1.0, 0.3633], ["N", 0.1667, 0.1667, 0.3633], ["N", 0.3333, 0.5, 0.3633], ["N", 0.5, 0.8333, 0.3633], ["N", 0.5, 0.3333, 0.3633], ["N", 0.6667, 0.6667, 0.3633], ["N", 0.8333, 1.0, 0.3633], ["N", 0.6667, 0.1667, 0.3633], ["N", 0.8333, 0.5, 0.3633], ["N", 0.0, 0.8333, 0.3633], ["N", 1.0, 0.3333, 0.3633], ["H", 0.3333, 1.0, 0.3415], ["H", 0.1667, 0.1667, 0.3415], ["H", 0.3333, 0.5, 0.3415], ["H", 0.5, 0.8333, 0.3415], ["H", 0.6667, 0.6667, 0.3415], ["H", 0.6667, 0.1667, 0.3415], ["H", 0.8333, 0.5, 0.3415], ["H", 0.0, 0.8333, 0.3415], ["H", 1.0, 0.3333, 0.3415], ["Ga", 0.9966, 0.5045, 0.998], ["Ga", 0.1686, 0.8296, 0.0069], ["Ga", 0.0064, 0.9932, 0.9979], ["Ga", 0.1653, 0.3311, 0.9976], ["Ga", 0.3354, 0.6624, 0.9998], ["Ga", 0.3308, 0.1622, 0.999], ["Ga", 0.4997, 0.5, 0.9998], ["Ga", 0.6723, 0.8355, 0.9981], ["Ga", 0.5001, 0.9961, 0.9974], ["Ga", 0.6632, 0.3346, 0.9985], ["Ga", 0.8346, 0.6651, 0.0101], ["Ga", 0.8351, 0.1729, 0.9981], ["N", 0.1682, 0.6636, 0.0143], ["N", 0.3354, 0.9975, 0.0137], ["N", 0.165, 0.1636, 0.013], ["N", 0.3327, 0.4957, 0.0138], ["N", 0.5035, 0.8323, 0.0128], ["N", 0.4968, 0.3311, 0.0134], ["N", 0.668, 0.6679, 0.0143], ["N", 0.8404, 0.0036, 0.0118], ["N", 0.6641, 0.1663, 0.0123], ["N", 0.8308, 0.4963, 0.015], ["N", 0.003, 0.8311, 0.016], ["N", 0.0016, 0.3391, 0.0124], ["Ga", 0.167, 0.6642, 0.0559], ["Ga", 0.3363, 0.0021, 0.0557], ["Ga", 0.1666, 0.1672, 0.0544], ["Ga", 0.3324, 0.4984, 0.0549], ["Ga", 0.5006, 0.8338, 0.0544], ["Ga", 0.4996, 0.3331, 0.0547], ["Ga", 0.6636, 0.667, 0.0563], ["Ga", 0.8346, 0.0013, 0.0539], ["Ga", 0.6664, 0.1663, 0.0542], ["Ga", 0.8329, 0.4962, 0.0565], ["Ga", 0.0014, 0.8359, 0.0577], ["Ga", 0.0006, 0.3337, 0.0541], ["N", 0.0, 0.5, 0.0691], ["N", 0.1667, 0.8333, 0.0691], ["N", 0.0, 0.0, 0.0691], ["N", 0.1667, 0.3333, 0.0691], ["N", 0.3333, 0.6667, 0.0691], ["N", 0.3333, 0.1667, 0.0691], ["N", 0.5, 0.5, 0.0691], ["N", 0.6667, 0.8333, 0.0691], ["N", 0.5, 0.0, 0.0691], ["N", 0.6667, 0.3333, 0.0691], ["N", 0.8333, 0.6667, 0.0691], ["N", 0.8333, 0.1667, 0.0691], ["Ga", 0.0, 0.5, 0.1108], ["Ga", 0.1667, 0.8333, 0.1108], ["Ga", 0.0, 0.0, 0.1108], ["Ga", 0.1667, 0.3333, 0.1108], ["Ga", 0.3333, 0.6667, 0.1108], ["Ga", 0.3333, 0.1667, 0.1108], ["Ga", 0.5, 0.5, 0.1108], ["Ga", 0.6667, 0.8333, 0.1108], ["Ga", 0.5, 0.0, 0.1108], ["Ga", 0.6667, 0.3333, 0.1108], ["Ga", 0.8333, 0.6667, 0.1108], ["Ga", 0.8333, 0.1667, 0.1108], ["N", 0.1667, 0.6667, 0.1245], ["N", 0.3333, 1.0, 0.1245], ["N", 0.1667, 0.1667, 0.1245], ["N", 0.3333, 0.5, 0.1245], ["N", 0.5, 0.8333, 0.1245], ["N", 0.5, 0.3333, 0.1245], ["N", 0.6667, 0.6667, 0.1245], ["N", 0.8333, 1.0, 0.1245], ["N", 0.6667, 0.1667, 0.1245], ["N", 0.8333, 0.5, 0.1245], ["N", 0.0, 0.8333, 0.1245], ["N", 1.0, 0.3333, 0.1245], ["Ga", 0.1667, 0.6667, 0.1662], ["Ga", 0.3333, 1.0, 0.1662], ["Ga", 0.1667, 0.1667, 0.1662], ["Ga", 0.3333, 0.5, 0.1662], ["Ga", 0.5, 0.8333, 0.1662], ["Ga", 0.5, 0.3333, 0.1662], ["Ga", 0.6667, 0.6667, 0.1662], ["Ga", 0.8333, 1.0, 0.1662], ["Ga", 0.6667, 0.1667, 0.1662], ["Ga", 0.8333, 0.5, 0.1662], ["Ga", 0.0, 0.8333, 0.1662], ["Ga", 1.0, 0.3333, 0.1662], ["N", 0.0, 0.5, 0.1799], ["N", 0.1667, 0.8333, 0.1799], ["N", 0.0, 0.0, 0.1799], ["N", 0.1667, 0.3333, 0.1799], ["N", 0.3333, 0.6667, 0.1799], ["N", 0.3333, 0.1667, 0.1799], ["N", 0.5, 0.5, 0.1799], ["N", 0.6667, 0.8333, 0.1799], ["N", 0.5, 0.0, 0.1799], ["N", 0.6667, 0.3333, 0.1799], ["N", 0.8333, 0.6667, 0.1799], ["N", 0.8333, 0.1667, 0.1799], ["Ga", 0.0, 0.5, 0.2216], ["Ga", 0.1667, 0.8333, 0.2216], ["Ga", 0.0, 0.0, 0.2216], ["Ga", 0.1667, 0.3333, 0.2216], ["Ga", 0.3333, 0.6667, 0.2216], ["Ga", 0.3333, 0.1667, 0.2216], ["Ga", 0.5, 0.5, 0.2216], ["Ga", 0.6667, 0.8333, 0.2216], ["Ga", 0.5, 0.0, 0.2216], ["Ga", 0.6667, 0.3333, 0.2216], ["Ga", 0.8333, 0.6667, 0.2216], ["Ga", 0.8333, 0.1667, 0.2216], ["N", 0.1667, 0.6667, 0.2353], ["N", 0.3333, 1.0, 0.2353], ["N", 0.1667, 0.1667, 0.2353], ["N", 0.3333, 0.5, 0.2353], ["N", 0.5, 0.8333, 0.2353], ["N", 0.5, 0.3333, 0.2353], ["N", 0.6667, 0.6667, 0.2353], ["N", 0.8333, 1.0, 0.2353], ["N", 0.6667, 0.1667, 0.2353], ["N", 0.8333, 0.5, 0.2353], ["N", 0.0, 0.8333, 0.2353], ["N", 1.0, 0.3333, 0.2353], ["H", 0.3333, 1.0, 0.257], ["H", 0.1667, 0.1667, 0.257], ["H", 0.3333, 0.5, 0.257], ["H", 0.5, 0.8333, 0.257], ["H", 0.6667, 0.6667, 0.257], ["H", 0.6667, 0.1667, 0.257], ["H", 0.8333, 0.5, 0.257], ["H", 0.0, 0.8333, 0.257], ["H", 1.0, 0.3333, 0.257], ["O", 0.0104, 0.9367, 0.9609], ["O", 0.3216, 0.1368, 0.9609], ["La", 0.9236, 0.9116, 0.8688], ["O", 0.8264, 0.1644, 0.6366], ["O", 0.0274, 0.849, 0.7443], ["O", 0.1868, 0.5344, 0.6989], ["Ta", 0.7128, 0.2755, 0.7837], ["O", 0.7007, 0.0056, 0.909], ["La", 0.8932, 0.0362, 0.936], ["O", 0.4786, 0.5117, 0.7019], ["O", 0.6333, 0.064, 0.6785], ["O", 0.6985, 0.2327, 0.8813], ["O", 0.2566, 0.7676, 0.9144], ["Ta", 0.5401, 0.8735, 0.6574], ["O", 0.9939, 0.5553, 0.9611], ["O", 0.7682, 0.3778, 0.7473], ["O", 0.4648, 0.9699, 0.6356], ["Ta", 0.0343, 0.8351, 0.6644], ["O", 0.5149, 0.5019, 0.6387], ["O", 0.6542, 0.1931, 0.8221], ["O", 0.4916, 0.9845, 0.9581], ["O", 0.5984, 0.3705, 0.7892], ["O", 0.5883, 0.4546, 0.9049], ["La", 0.5386, 0.2851, 0.8628], ["La", 0.3432, 0.2993, 0.7977], ["O", 0.1326, 0.8831, 0.8728], ["O", 0.4168, 0.449, 0.8382], ["O", 0.4182, 0.1502, 0.9044], ["O", 0.1052, 0.3892, 0.8199], ["O", 0.8866, 0.8394, 0.6895], ["La", 0.3696, 0.332, 0.933], ["O", 0.5232, 0.5198, 0.9612], ["O", 0.3273, 0.1945, 0.6384], ["La", 0.4991, 0.8054, 0.9305], ["O", 0.2661, 0.1623, 0.846], ["O", 0.1647, 0.3283, 0.9585], ["O", 0.8987, 0.0999, 0.8459], ["Ta", 0.7848, 0.2946, 0.6596], ["O", 0.386, 0.704, 0.6384], ["La", 0.6463, 0.0058, 0.8587], ["Ta", 0.8504, 0.8035, 0.7355], ["O", 0.6722, 0.367, 0.9602], ["O", 0.0074, 0.668, 0.6835], ["O", 0.4314, 0.4912, 0.7659], ["La", 0.3707, 0.6125, 0.7298], ["La", 0.5583, 0.6081, 0.8736], ["Ta", 0.2116, 0.9808, 0.8348], ["La", 0.8465, 0.6387, 0.8122], ["O", 0.1595, 0.8173, 0.6372], ["Ta", 0.1228, 0.5442, 0.7998], ["O", 0.1284, 0.1694, 0.7754], ["O", 0.9236, 0.447, 0.6369], ["O", 0.6837, 0.8596, 0.6395], ["La", 0.4231, 0.1142, 0.6692], ["O", 0.8932, 0.2839, 0.6906], ["O", 0.4793, 0.7746, 0.8766], ["O", 0.7196, 0.3886, 0.6852], ["O", 0.7736, 0.763, 0.9038], ["La", 0.2249, 0.9647, 0.9231], ["O", 0.0728, 0.4666, 0.8821], ["O", 0.6269, 0.2668, 0.6355], ["O", 0.3259, 0.6492, 0.9615], ["O", 0.5074, 0.7981, 0.6937], ["O", 0.1307, 0.5555, 0.76], ["La", 0.1687, 0.3112, 0.8662], ["O", 0.5057, 0.8259, 0.7563], ["La", 0.4357, 0.9354, 0.7928], ["O", 0.3658, 0.9438, 0.8427], ["O", 0.7597, 0.6164, 0.723], ["La", 0.7387, 0.6035, 0.9392], ["La", 0.6455, 0.1873, 0.9309], ["O", 0.1189, 0.1934, 0.6954], ["La", 0.9599, 0.4946, 0.72], ["O", 0.3148, 0.6717, 0.8076], ["La", 0.152, 0.596, 0.6563], ["La", 0.6589, 0.0292, 0.7311], ["La", 0.1744, 0.0902, 0.73], ["La", 0.6918, 0.594, 0.6716], ["O", 0.8328, 0.1862, 0.9593], ["O", 0.0192, 0.8995, 0.8228], ["O", 0.1872, 0.9615, 0.6867], ["La", 0.1343, 0.5057, 0.9333], ["O", 0.0756, 0.6551, 0.8246], ["O", 0.8937, 0.4348, 0.7994], ["O", 0.8043, 0.1661, 0.7728], ["O", 0.8653, 0.6932, 0.6375], ["O", 0.0143, 0.9824, 0.6399], ["La", 0.2453, 0.7186, 0.8671], ["La", 0.3071, 0.3658, 0.6685], ["O", 0.1635, 0.3925, 0.6365], ["O", 0.0743, 0.109, 0.8996], ["La", 0.8838, 0.3726, 0.8504], ["O", 0.7227, 0.7331, 0.8373], ["O", 0.8446, 0.9754, 0.7308], ["La", 0.9144, 0.0746, 0.6738], ["O", 0.3979, 0.216, 0.7113], ["O", 0.5537, 0.1231, 0.7616], ["O", 0.2879, 0.0378, 0.7975], ["O", 0.7578, 0.488, 0.8496], ["La", 0.9089, 0.0574, 0.7951], ["O", 0.7734, 0.7679, 0.7737], ["La", 0.5494, 0.6915, 0.7992], ["O", 0.3185, 0.461, 0.8995], ["O", 0.6197, 0.9139, 0.813], ["O", 0.6902, 0.8288, 0.9596], ["La", 0.5687, 0.4029, 0.7367]]}, "definitions": "The barrier for holes is the channel's valence edge less the insulator's, and that for electrons is the insulator's conduction edge less the channel's. By our own rule, the glass's valence edge passes over one filled level for every 20 anions, which in oxides usually puts it 0.2 to 0.7 eV under the highest, and with nitrogen can put it further. Its conduction edge passes over up to as many empty levels that are spread over fewer than ten atoms.", "run_times": ["r²SCAN and HSE06 on the channel's crystal (4 atoms): 11 s on 16 vCPUs (Intel Xeon).", "melt, quench and vibrations of the glass with PET-MAD, 6 runs (92 atoms): 777 to 932 s each on 4 vCPUs (Intel Xeon).", "r²SCAN relaxation of the glass in the DFT code, 6 runs (92 atoms): 192 to 1,017 s each on 16 vCPUs (AMD EPYC, Intel Xeon).", "levels of the glass in the DFT code, once with HSE06 and twice with dielectric-dependent PBE0, 6 runs (92 atoms): 218 to 322 s each on 16 vCPUs (AMD EPYC).", "melt and quench of the insulator on the channel with PET-MAD, 10 runs (274 atoms): 788 to 3,879 s each on 16 vCPUs (AMD EPYC, Intel Xeon).", "r²SCAN relaxation of the stack in the DFT code, 10 runs (364 atoms): 490 to 1,588 s each on 16 vCPUs (AMD EPYC, Intel Xeon)."]}